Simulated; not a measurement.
{"formula": "PbSnGeBr6", "space_group": "P4_2nm", "property": "electric field gradients and quadrupole couplings", "method": {"name": "r²SCAN+rVV10", "program": "dft", "known_error": "In our tests on 74 crystals, 83 quadrupole couplings of various elements lay typically 10% from the measured ones, and within 25% four times in five, though small ones can be far off."}, "notes": ["The gradients are for atoms at rest. Vzz is the tensor's principal value of largest size. A coupling is the size of eQVzz/h, for the isotope's tabulated quadrupole moment Q (Stone, IAEA, INDC(NDS)-0833, 2021). A site's number counts its element's sites in the structure's order.", "Spin–orbit coupling is left out, which can move the gradients at and beside Pb and Sn. In our tests it moved some heavy elements' by next to nothing, and Bi's in Bi₂Se₃ by over half.", "We haven't compared a gradient at Pb with measurement, so the known error doesn't cover it.", "The remaining notes are on the crystal's structure and ground state.", "Without spin–orbit coupling, the gap in r²SCAN+rVV10 of a compound of Pb, Bi or Po can be far wider than the real one, as it is in PbTe and Bi₂Te₃.", "With spin–orbit coupling a gap in r²SCAN+rVV10 is usually too narrow, so it needn't be nearer the real one than the gap without."], "caution": "Some of these results are doubtful; see the notes after them.", "values": {"sites": {"Pb": {"Vzz_1e21_V_per_m2": -4.84, "asymmetry": 0.59}, "Sn": {"Vzz_1e21_V_per_m2": -1.84, "asymmetry": 0.34}, "Ge": {"Vzz_1e21_V_per_m2": 0.85, "asymmetry": 0.72, "isotope": "73Ge", "quadrupole_coupling_size_MHz": 4.04, "highest_NQR_line_MHz": 0.645}, "Br1": {"Vzz_1e21_V_per_m2": -21.5, "asymmetry": 0.42, "Vzz_axis": "at right angles to c", "isotope": "79Br", "quadrupole_coupling_size_MHz": 160, "highest_NQR_line_MHz": 82.4}, "Br2": {"Vzz_1e21_V_per_m2": -22.2, "asymmetry": 0.69, "Vzz_axis": "at right angles to c", "isotope": "79Br", "quadrupole_coupling_size_MHz": 166, "highest_NQR_line_MHz": 89.3}, "Br3": {"Vzz_1e21_V_per_m2": -22.6, "asymmetry": 0.94, "Vzz_axis": "at right angles to c", "isotope": "79Br", "quadrupole_coupling_size_MHz": 169, "highest_NQR_line_MHz": 96.0}}}, "structure": {"cell": {"a": 6.914, "c": 12.919}, "sites": [["Pb", "2a", 0, 0, 0], ["Sn", "2a", 0, 0, 0.3316], ["Ge", "2a", 0, 0, 0.6664], ["Br", "4c", 0.1935, 0.1935, 0.5064], ["Br", "4c", 0.1987, 0.1987, 0.8218], ["Br", "4c", 0.2149, 0.2149, 0.1686]], "relaxed_in": "r²SCAN+rVV10", "starting_structure": "a calculated one from the Alexandria database"}, "ground_state": {"method": "r²SCAN+rVV10", "program": "dft", "energy_above_hull_meV_per_atom": 61, "magnetic_order": "none"}, "notes_on_the_results": {"notes": ["By Löwdin's projections, Br1's p orbital along the axis of Vzz holds 1.94 electrons, and the two across it 1.70 each on average; Br2's p orbital along the axis of Vzz holds 1.94 electrons, and the two across it 1.70 each on average; Br3's p orbital along the axis of Vzz holds 1.94 electrons, and the two across it 1.71 each on average. These counts move charge from anions to cations, so they compare only between sites with like neighbours, and to about 0.03 electron. In our tests such counts followed large changes of a gradient, but not always those of about 10%.", "Where the asymmetry is near 1, Vzz's sign and axis say little."]}, "run_times": {"this_property": ["r²SCAN+rVV10 single point with electric field gradients (18 atoms, 64 k-points): 44 s on 4 vCPUs (Intel Xeon).", "r²SCAN+rVV10 single point (18 atoms, 64 k-points): 52 s on 4 vCPUs (Intel Xeon).", "Together these used 6.4 vCPU-minutes."]}}